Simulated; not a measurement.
{"material": "amorphous Sc₀.₆Y₀.₄O₁.₅ on monolayer MoS₂", "family": "amorphous insulators on monolayer channels", "design": {"channel": "MoS2", "host": "Sc", "guest": "Y", "share": 0.4, "nitrogen": 0}, "what": "one cell of amorphous Sc₀.₆Y₀.₄O₁.₅", "formula": "Sc24Y16O60", "method": "Quenched from the melt with the learned potential PET-MAD, which also gave the vibrations, and relaxed with its cell in r²SCAN (our DFT code). The gap with vibrations is from one snapshot, so its difference from the gap at rest is noisy. A gap is at Γ. It passes over one filled level for every 20 anions, and up to as many empty ones that are spread over fewer than ten atoms. The optical permittivity is from r²SCAN in VASP.", "check_against_measurements": {"summary": "This method failed its check, against 20 barriers for holes by photoemission on MoS₂ and WS₂ of one or more layers. A change of insulator was 1.31 eV off (root mean square), where 0.5 was allowed and predicting no change gives 1.28. The values were 1.0 eV off, and the worst, one each of TiO₂ and ZnO, 2.5 eV. Three changes of channel on silica were 0.95 eV off, against 0.57. Six conduction edges by internal photoemission were from 0.4 eV too low to 1.4 eV too high. These figures are from before hydrogen was tethered to the anions in the melt. The channel's gap, which the barrier for electrons subtracts, is unchecked, as are the density, the permittivity and the bonds.", "properties": {}}, "caveats": ["By our own rule, a cell is partly crystallised if its cations' strongest Bragg peak is over half a perfect crystal's. Glassy ones have 0.15 to 0.4 of it, and some lie between.", "The hybrid's gaps of these glasses can miss those of real films by about 2 eV either way. Silica's is 9.9 eV against a measured 8.9 (Afanas'ev and Stesmans, 2000)."], "quench_ps": 13.8, "partly_crystallised": false, "density_g_cm3": 4.232, "optical_permittivity_zz": 3.971, "gap_ev": {"r2scan": 4.272, "hse06": 5.371, "dielectric_dependent_pbe0": 6.135, "dielectric_dependent_pbe0_with_vibrations": 5.793}, "cations": {"Sc": {"anions_around": 5.792, "median_bond_angstrom": 2.112}, "Y": {"anions_around": 6.438, "median_bond_angstrom": 2.276}}, "largest_force_left_ev_angstrom": 0.028, "structure_from_learned_potential": {"lattice_angstrom": [[11.075, 0.0, 0.0], [0.0, 11.075, 0.0], [0.0, 0.0, 11.075]], "sites_fractional": [["O", 0.2351, 0.9183, 0.1166], ["Y", 0.0329, 0.8394, 0.0227], ["O", 0.2121, 0.4944, 0.4087], ["O", 0.1312, 0.9318, 0.8828], ["Sc", 0.2844, 0.5818, 0.891], ["Y", 0.1513, 0.6169, 0.1583], ["O", 0.7242, 0.3553, 0.0314], ["Sc", 0.3746, 0.1647, 0.233], ["O", 0.5981, 0.8681, 0.0675], ["O", 0.6476, 0.9671, 0.7873], ["Sc", 0.4674, 0.0162, 0.4518], ["O", 0.6771, 0.654, 0.9262], ["Y", 0.6589, 0.9673, 0.2407], ["O", 0.7194, 0.3664, 0.2757], ["O", 0.4764, 0.3199, 0.1376], ["Sc", 0.2545, 0.0304, 0.9704], ["Sc", 0.1762, 0.1407, 0.4735], ["Sc", 0.9288, 0.155, 0.3374], ["O", 0.5581, 0.5935, 0.1283], ["Sc", 0.7993, 0.5691, 0.593], ["O", 0.1323, 0.6627, 0.7167], ["O", 0.093, 0.6567, 0.9749], ["Y", 0.1752, 0.8836, 0.3235], ["Sc", 0.4101, 0.2735, 0.9637], ["O", 0.406, 0.9518, 0.6047], ["O", 0.2536, 0.2567, 0.344], ["O", 0.1213, 0.9152, 0.6323], ["O", 0.4126, 0.9862, 0.9088], ["O", 0.2981, 0.4621, 0.632], ["Y", 0.1166, 0.2953, 0.0196], ["Y", 0.006, 0.5356, 0.8401], ["O", 0.8465, 0.821, 0.9835], ["Sc", 0.7191, 0.7291, 0.0829], ["O", 0.5203, 0.0873, 0.1369], ["O", 0.0528, 0.0341, 0.3714], ["O", 0.5454, 0.2125, 0.8618], ["O", 0.2904, 0.7251, 0.2612], ["O", 0.7518, 0.1366, 0.2799], ["O", 0.5487, 0.3896, 0.5667], ["Y", 0.7466, 0.7887, 0.8028], ["Sc", 0.6167, 0.494, 0.9625], ["Sc", 0.4028, 0.49, 0.1411], ["Sc", 0.8705, 0.4178, 0.1486], ["O", 0.2772, 0.1817, 0.0765], ["O", 0.4999, 0.1892, 0.3746], ["O", 0.0022, 0.5135, 0.2504], ["Y", 0.4328, 0.0999, 0.7292], ["O", 0.3029, 0.0309, 0.3698], ["Sc", 0.0038, 0.776, 0.6372], ["Y", 0.41, 0.8131, 0.1249], ["O", 0.6642, 0.6869, 0.6399], ["O", 0.0351, 0.7768, 0.2187], ["O", 0.836, 0.15, 0.5098], ["O", 0.4276, 0.455, 0.9442], ["O", 0.8213, 0.2039, 0.7561], ["O", 0.9561, 0.6456, 0.5108], ["O", 0.0095, 0.1492, 0.9351], ["Sc", 0.6553, 0.3053, 0.7142], ["Sc", 0.9353, 0.2808, 0.6018], ["O", 0.3151, 0.2088, 0.5896], ["O", 0.7903, 0.5796, 0.1693], ["O", 0.0402, 0.426, 0.6654], ["Sc", 0.1334, 0.5515, 0.567], ["O", 0.03, 0.277, 0.4378], ["O", 0.6352, 0.463, 0.7873], ["Y", 0.3806, 0.356, 0.4696], ["O", 0.1966, 0.7296, 0.4879], ["Sc", 0.6383, 0.5244, 0.2792], ["Y", 0.6754, 0.257, 0.4444], ["O", 0.3837, 0.6779, 0.7842], ["Y", 0.2889, 0.8007, 0.6541], ["O", 0.0874, 0.1846, 0.6512], ["O", 0.496, 0.8762, 0.3186], ["O", 0.4427, 0.6927, 0.5302], ["Y", 0.0226, 0.037, 0.7586], ["O", 0.6542, 0.9582, 0.4813], ["O", 0.7238, 0.6015, 0.4207], ["Sc", 0.2083, 0.3159, 0.7156], ["O", 0.2201, 0.43, 0.1484], ["Y", 0.8945, 0.6712, 0.3188], ["O", 0.9456, 0.3981, 0.9773], ["O", 0.3266, 0.6441, 0.052], ["O", 0.5968, 0.1564, 0.6152], ["O", 0.2848, 0.1976, 0.8412], ["O", 0.1795, 0.4246, 0.8721], ["Sc", 0.3324, 0.6344, 0.4034], ["Sc", 0.592, 0.0208, 0.956], ["Y", 0.6141, 0.7682, 0.4595], ["Sc", 0.6475, 0.2323, 0.1479], ["O", 0.7864, 0.3864, 0.5848], ["Sc", 0.1158, 0.3727, 0.3047], ["O", 0.8765, 0.9111, 0.6884], ["O", 0.7475, 0.7983, 0.2706], ["O", 0.7356, 0.1124, 0.0277], ["O", 0.8856, 0.6555, 0.7382], ["Y", 0.4996, 0.5611, 0.675], ["Sc", 0.8442, 0.2249, 0.9366], ["O", 0.454, 0.5052, 0.3284], ["Sc", 0.7349, 0.0342, 0.6308], ["O", 0.9908, 0.2725, 0.194]]}, "structure_after_r2scan": {"lattice_angstrom": [[11.11, -0.156, 0.202], [-0.156, 11.087, 0.209], [0.202, 0.209, 11.036]], "sites_fractional": [["O", 0.2279, 0.9219, 0.1184], ["Y", 0.038, 0.8284, 0.0247], ["O", 0.196, 0.5145, 0.3862], ["O", 0.1331, 0.933, 0.8828], ["Sc", 0.2855, 0.5786, 0.908], ["Y", 0.161, 0.6176, 0.1748], ["O", 0.7244, 0.352, 0.0299], ["Sc", 0.3704, 0.164, 0.2351], ["O", 0.6026, 0.8675, 0.0607], ["O", 0.6496, 0.966, 0.7906], ["Sc", 0.47, 0.012, 0.4459], ["O", 0.6808, 0.6507, 0.9261], ["Y", 0.6687, 0.9676, 0.2247], ["O", 0.7138, 0.3662, 0.2745], ["O", 0.474, 0.3171, 0.136], ["Sc", 0.2489, 0.0361, 0.9712], ["Sc", 0.1737, 0.1378, 0.4792], ["Sc", 0.9295, 0.1523, 0.3427], ["O", 0.5684, 0.5785, 0.1241], ["Sc", 0.7905, 0.5663, 0.6022], ["O", 0.1238, 0.664, 0.7089], ["O", 0.1043, 0.6489, 0.9813], ["Y", 0.1722, 0.8845, 0.3268], ["Sc", 0.4084, 0.2747, 0.9629], ["O", 0.4043, 0.9556, 0.6071], ["O", 0.2554, 0.2608, 0.3474], ["O", 0.1218, 0.9195, 0.6293], ["O", 0.41, 0.9873, 0.9187], ["O", 0.29, 0.4642, 0.6093], ["Y", 0.1158, 0.2959, 0.0203], ["Y", 0.0101, 0.5394, 0.8394], ["O", 0.8543, 0.815, 0.9795], ["Sc", 0.7184, 0.7245, 0.0813], ["O", 0.5147, 0.0828, 0.1415], ["O", 0.053, 0.0342, 0.3747], ["O", 0.5453, 0.2123, 0.8626], ["O", 0.2967, 0.7382, 0.2653], ["O", 0.7525, 0.1373, 0.2828], ["O", 0.5456, 0.3886, 0.5731], ["Y", 0.7465, 0.7885, 0.8008], ["Sc", 0.6213, 0.4883, 0.9574], ["Sc", 0.4077, 0.4882, 0.1435], ["Sc", 0.8706, 0.4167, 0.15], ["O", 0.2742, 0.1828, 0.0797], ["O", 0.5014, 0.1919, 0.3738], ["O", 0.9976, 0.508, 0.2487], ["Y", 0.4288, 0.1024, 0.7268], ["O", 0.3035, 0.0307, 0.3702], ["Sc", 0.0016, 0.7769, 0.6301], ["Y", 0.4084, 0.8314, 0.1206], ["O", 0.6626, 0.6917, 0.6409], ["O", 0.0387, 0.7719, 0.2232], ["O", 0.8361, 0.1496, 0.5128], ["O", 0.4313, 0.4568, 0.9395], ["O", 0.8206, 0.2109, 0.761], ["O", 0.9527, 0.6453, 0.5095], ["O", 0.0105, 0.1507, 0.9343], ["Sc", 0.6578, 0.3055, 0.7152], ["Sc", 0.9336, 0.2813, 0.6051], ["O", 0.312, 0.2078, 0.5924], ["O", 0.7938, 0.5792, 0.1691], ["O", 0.0377, 0.425, 0.6676], ["Sc", 0.1257, 0.5545, 0.5582], ["O", 0.0317, 0.273, 0.4396], ["O", 0.6483, 0.4693, 0.7766], ["Y", 0.3877, 0.3525, 0.4679], ["O", 0.1977, 0.7345, 0.488], ["Sc", 0.6385, 0.5233, 0.2822], ["Y", 0.6779, 0.2532, 0.4464], ["O", 0.3738, 0.6715, 0.7818], ["Y", 0.2858, 0.7992, 0.6536], ["O", 0.0845, 0.1844, 0.6534], ["O", 0.5043, 0.88, 0.3179], ["O", 0.4438, 0.6936, 0.5308], ["Y", 0.02, 0.0314, 0.7617], ["O", 0.6533, 0.9589, 0.4854], ["O", 0.7192, 0.597, 0.4253], ["Sc", 0.2043, 0.3183, 0.7124], ["O", 0.2217, 0.4311, 0.1402], ["Y", 0.892, 0.6638, 0.318], ["O", 0.9469, 0.3952, 0.978], ["O", 0.3392, 0.6487, 0.0616], ["O", 0.5998, 0.157, 0.6193], ["O", 0.2858, 0.2018, 0.8424], ["O", 0.1819, 0.4263, 0.8666], ["Sc", 0.3345, 0.639, 0.4048], ["Sc", 0.5913, 0.0263, 0.9512], ["Y", 0.6188, 0.7698, 0.4561], ["Sc", 0.6417, 0.2318, 0.1534], ["O", 0.7871, 0.3828, 0.5779], ["Sc", 0.1161, 0.371, 0.3024], ["O", 0.8763, 0.9114, 0.6827], ["O", 0.7465, 0.7949, 0.2676], ["O", 0.7324, 0.109, 0.036], ["O", 0.8828, 0.6541, 0.7389], ["Y", 0.4958, 0.5608, 0.6758], ["Sc", 0.8468, 0.2259, 0.9395], ["O", 0.4506, 0.5079, 0.3284], ["Sc", 0.7328, 0.0301, 0.6285], ["O", 0.9914, 0.272, 0.1963]]}, "run_times": ["r²SCAN and HSE06 on the channel in our DFT code, 2 runs (3 to 12 atoms): 8 to 30 s each on 16 vCPUs (AMD EPYC, Intel Xeon).", "melt, quench and vibrations of the glass with PET-MAD, 6 runs (100 atoms): 2,386 to 2,491 s each on 4 vCPUs (AMD EPYC).", "r²SCAN relaxation of the glass in our DFT code, 6 runs (100 atoms): 140 to 402 s each on 16 vCPUs (AMD EPYC, Intel Xeon).", "levels of the glass in our DFT code, once with HSE06 and twice with dielectric-dependent PBE0, 6 runs (100 atoms): 221 to 456 s each on 16 vCPUs (AMD EPYC, Intel Xeon).", "melt and quench of the film with PET-MAD, 16 runs (127 atoms): 1,159 to 7,554 s each on 4 vCPUs (AMD EPYC, Intel Xeon).", "relaxation of the sheet on the film with PET-MAD and D3, 16 runs (163 atoms): 347 to 991 s each on 4 vCPUs (AMD EPYC, Intel Xeon).", "r²SCAN+rVV10 relaxation of the stack in our DFT code, 16 runs (163 atoms): 68 to 150 s each on 16 vCPUs (AMD EPYC, Intel Xeon)."]}